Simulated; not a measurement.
{"material": "amorphous SiO₂/largely crystalline HfO₂ with an oxide layer of Y, at 10.9×10¹⁴ cations/cm²", "family": "thinner and thicker dipole layers between amorphous silica and largely crystalline hafnia", "design": {"dopant": "Y", "codopant": null, "share": 50, "cations": 12}, "added_cations_1e14_per_cm2": {"Y": 10.88}, "method": "Learned potentials made this structure. NEP89 quenched the two films, and PET-MAD relaxed them, and then, with every mass set to 25 u, melted the middle of the stack at 5000 K, held it at 3200 K for 4.5 ps, cooled it to 1400 K in 9 ps and then to 100 K, and relaxed it. r²SCAN at 500 eV (PAW, Γ point, dipole correction) then relaxed it for up to 12 steps, towards 0.12 eV/Å. Atoms tagged 0 stayed where the potentials put them, and those tagged 2 moved as one body. The undoped stacks' and crystalline oxides' values were calculated beforehand in the DFT code, with the same PAW files. A threshold shift is the vacuum step of a blank, which is the same stack with a layer of HfO₂, less this stack's. The blank's layer has as many cations as this one. What HSE06 adds to the blank is taken from a blank with eight. No cell was tested for whether bonds still join the silica to the hafnia.", "check_against_measurements": "At this dose the method failed its check. With La, Al and Y, mean shifts from the blank were 0.37 V off, where predicting no shift gives 0.29, though the three came out in the measured order. From the stack with no layer, which wasn't the check's zero, they were 0.20 V off. The measured values were interpolated or scaled from other doses, and the other elements and quantities are unchecked at this one. Measured with Y alone, in other stacks: −0.14 V for 0.1 nm of its oxide, and −0.22 V for 0.7 nm (Zheng et al., IEEE Transactions on Electron Devices, 2022).", "limits": "There is no silicon channel, gate metal or fixed charge, and the layer was put at the interface by hand. The potentials have no explicit long-range electrostatics. PET-MAD's energies favour large dipoles more than r²SCAN's do, so it probably exaggerates differences between layers. The slab's free faces can set its gap. The melt's height is fixed by an assumed volume for each oxide, which the added thickness mostly repeats.", "note": "This is one small glass. Its step scatters from glass to glass by 0.6 to 1.2 V, depending on the layer, so only the mean of many is a prediction. A state's shares are as the DFT code divides it among the atoms, and another division would give other shares.", "zero_of_the_shifts": "The blank only adds HfO₂ to HfO₂, which should shift nothing, yet its vacuum step lies 0.41 ± 0.05 V from that of the stack with no layer, for an unknown cause. So the zero of these shifts is unsure by about that much, and those from the blank were mostly more negative than the measured ones.", "threshold_shift_of_all_cells_V": {"mean": -0.667, "standard_error": 0.079, "cells": 128, "mean_from_the_stack_with_no_layer": -0.257}, "r2SCAN": {"vacuum_step_hafnia_less_silica_eV": -0.504, "slab_gap_eV": 4.338, "highest_filled_state_shares": {"O": 0.94, "Si": 0.0, "Hf": 0.02, "Y": 0.03}, "lowest_empty_state_shares": {"O": 0.68, "Si": 0.11, "Hf": 0.03, "Y": 0.19}, "threshold_shift_V": -1.441, "largest_force_left_eV_per_angstrom": 0.118, "dopants": {"Y": {"effective_coordination_number": 4.93, "oxygen_bond_angstrom": 2.253, "share_of_its_oxygens_on_Si": 0.28, "share_of_its_oxygens_on_Hf": 0.47}}, "Si_O_Si_bridges": 44, "oxygens_on_one_Si": 8, "O_O_bonds": 0}, "structure_from_the_learned_potentials": {"cell_angstrom": [10.5, 10.5, 30.0], "elements": "O O O O O Si Si O O O O O O O Si O O Si O O O Si Si Si Si O O Si O O O Si O Si O O O O O O O Si O O O Si O Si O O Si Si O O Si O Si O O Si Si O O O Si O Si O O Si O Si Hf Hf Hf Hf Hf O O O O Hf O O Hf O Hf Hf Hf O O O O Hf O Hf O O O O O O O O O O O O O O O Hf Hf O Hf O Hf O O O Hf O Hf O O O O Hf O Hf O Hf Hf Hf O O O O O O O O O Hf Y Y Y Y Y Y Y O O O Y Y Y O O O O O O O O O O Y O O O Y O O", "tags": "111011110011111000011110100010110000011011011000010000010010110001100001212121212122212122111222111222212211211212212212111122111111212212212211111111111111111111111111111111", "positions_angstrom": [[3.492, 8.822, 13.298], [5.142, 7.736, 11.493], [2.026, 4.795, 9.885], [6.349, 4.383, 5.519], [7.076, 8.903, 9.136], [4.896, 9.003, 12.525], [1.404, 4.773, 11.399], [2.283, 7.926, 10.415], [3.03, 7.819, 5.871], [0.044, 4.913, 8.25], [10.266, 0.218, 9.848], [8.16, 4.064, 11.566], [8.279, 9.816, 11.367], [5.86, 5.209, 11.384], [2.468, 2.708, 13.195], [4.617, 9.996, 6.04], [5.6, 1.878, 5.525], [1.66, 4.864, 8.306], [2.139, 3.711, 7.274], [6.093, 9.266, 13.575], [7.66, 7.237, 11.175], [6.578, 3.746, 11.188], [2.486, 8.968, 9.239], [7.954, 4.515, 5.783], [6.146, 6.692, 10.775], [3.749, 8.804, 8.22], [10.024, 2.492, 7.205], [2.183, 3.877, 5.653], [6.464, 3.116, 9.702], [4.959, 3.397, 7.599], [0.238, 9.989, 12.447], [9.33, 3.057, 11.081], [3.728, 3.622, 5.223], [8.817, 10.15, 5.92], [9.662, 0.844, 5.188], [1.021, 2.878, 5.057], [1.15, 9.013, 8.218], [6.059, 2.76, 12.328], [6.187, 6.567, 9.144], [2.187, 6.271, 7.711], [0.25, 3.629, 11.435], [3.685, 0.825, 10.912], [5.723, 0.973, 7.998], [9.544, 8.323, 9.612], [2.694, 10.417, 10.024], [6.803, 7.678, 8.07], [1.872, 5.429, 5.244], [10.202, 9.527, 8.702], [5.679, 7.827, 6.901], [2.969, 1.525, 12.191], [5.149, 3.364, 5.971], [10.038, 2.383, 5.577], [9.385, 9.998, 7.421], [8.171, 4.303, 7.399], [5.798, 0.552, 6.416], [4.22, 1.975, 9.896], [9.48, 3.697, 8.147], [8.848, 3.365, 5.037], [9.138, 1.612, 11.827], [4.233, 8.568, 6.706], [8.123, 8.562, 10.346], [9.166, 2.926, 9.503], [7.244, 10.468, 6.036], [8.555, 5.945, 5.267], [9.135, 7.288, 5.986], [0.727, 6.047, 12.138], [5.338, 2.353, 8.788], [8.223, 7.359, 7.345], [0.26, 7.228, 6.164], [1.817, 6.752, 6.199], [8.934, 8.699, 5.185], [9.725, 0.133, 11.38], [0.998, 1.351, 24.527], [5.152, 4.878, 20.804], [3.592, 3.101, 23.442], [10.416, 8.196, 20.734], [8.841, 6.601, 23.418], [3.752, 3.146, 21.299], [2.476, 4.85, 23.146], [6.448, 4.936, 19.168], [7.721, 4.852, 23.134], [2.567, 3.232, 19.507], [4.963, 3.105, 24.915], [7.405, 10.095, 24.952], [6.257, 1.349, 24.538], [9.519, 10.079, 21.116], [3.593, 6.603, 23.439], [7.686, 2.971, 19.61], [8.839, 10.101, 23.418], [2.15, 3.098, 24.963], [7.489, 9.935, 17.324], [8.933, 4.779, 19.176], [1.048, 6.494, 21.041], [6.258, 4.851, 24.535], [10.207, 3.1, 24.894], [1.002, 4.848, 24.528], [5.067, 7.724, 15.898], [1.081, 3.191, 20.968], [1.275, 4.902, 19.1], [5.002, 1.357, 22.956], [5.003, 8.351, 22.955], [7.406, 6.601, 24.949], [2.148, 6.601, 24.955], [4.28, 7.687, 19.078], [7.722, 8.35, 23.131], [10.25, 1.354, 22.937], [6.792, 0.921, 19.972], [9.081, 3.075, 21.262], [10.25, 8.355, 22.939], [6.3, 6.543, 21.09], [3.346, 3.149, 14.504], [6.259, 8.348, 24.533], [7.681, 6.65, 19.561], [7.406, 3.102, 24.951], [1.002, 8.352, 24.526], [7.108, 2.718, 17.724], [3.591, 10.104, 23.438], [4.962, 10.104, 24.91], [6.839, 8.65, 19.916], [2.147, 10.101, 24.959], [1.765, 0.711, 17.54], [9.036, 6.581, 21.204], [5.069, 1.437, 20.832], [3.731, 6.616, 21.307], [10.208, 6.602, 24.893], [4.962, 6.602, 24.915], [1.454, 8.482, 19.535], [5.069, 8.242, 20.81], [4.263, 1.933, 19.11], [2.442, 6.699, 19.474], [2.446, 6.91, 17.264], [10.404, 4.845, 20.689], [8.839, 3.102, 23.419], [10.422, 1.486, 20.771], [2.474, 1.353, 23.144], [10.25, 4.849, 22.941], [9.184, 1.444, 19.212], [2.477, 8.354, 23.145], [5.0, 4.856, 22.956], [3.798, 4.928, 19.247], [10.206, 10.107, 24.892], [7.721, 1.35, 23.14], [4.22, 10.094, 21.242], [8.079, 10.068, 19.119], [10.486, 0.264, 14.755], [7.684, 4.627, 16.833], [1.386, 3.528, 15.823], [7.147, 8.595, 15.709], [6.897, 0.822, 13.358], [4.89, 6.238, 17.472], [0.304, 7.397, 16.541], [6.287, 3.17, 21.051], [0.928, 9.603, 16.57], [5.374, 4.352, 16.391], [9.338, 5.814, 13.957], [5.529, 3.882, 14.254], [1.565, 8.11, 12.452], [8.45, 0.06, 14.554], [7.205, 6.726, 17.488], [8.982, 7.528, 15.136], [0.44, 1.689, 16.392], [2.55, 4.12, 12.341], [1.042, 2.309, 13.864], [7.575, 4.781, 14.614], [2.584, 2.766, 17.455], [4.885, 10.399, 11.589], [3.49, 0.21, 16.663], [5.016, 2.087, 16.991], [1.509, 1.202, 19.486], [1.313, 7.823, 14.632], [5.937, 1.905, 14.94], [3.161, 8.663, 15.716], [10.353, 5.15, 15.745], [9.237, 8.148, 19.053]]}, "structure_after_r2SCAN": {"cell_angstrom": [10.5, 10.5, 30.0], "elements": "O O O O O Si Si O O O O O O O Si O O Si O O O Si Si Si Si O O Si O O O Si O Si O O O O O O O Si O O O Si O Si O O Si Si O O Si O Si O O Si Si O O O Si O Si O O Si O Si Hf Hf Hf Hf Hf O O O O Hf O O Hf O Hf Hf Hf O O O O Hf O Hf O O O O O O O O O O O O O O O Hf Hf O Hf O Hf O O O Hf O Hf O O O O Hf O Hf O Hf Hf Hf O O O O O O O O O Hf Y Y Y Y Y Y Y O O O Y Y Y O O O O O O O O O O Y O O O Y O O", "tags": "111011110011111000011110100010110000011011011000010000010010110001100001212121212122212122111222111222212211211212212212111122111111212212212211111111111111111111111111111111", "positions_angstrom": [[3.457, 8.685, 13.13], [5.087, 7.645, 11.302], [2.133, 4.742, 9.83], [6.349, 4.383, 5.519], [7.059, 8.893, 9.138], [4.844, 8.89, 12.354], [1.445, 4.679, 11.299], [2.285, 7.928, 10.391], [3.03, 7.819, 5.871], [0.044, 4.913, 8.25], [10.28, 0.205, 9.84], [8.293, 4.055, 11.469], [8.306, 9.778, 11.331], [5.946, 5.138, 11.33], [2.433, 2.727, 13.174], [4.617, 9.996, 6.04], [5.6, 1.878, 5.525], [1.66, 4.864, 8.306], [2.139, 3.711, 7.274], [6.11, 9.067, 13.329], [7.654, 7.2, 11.13], [6.706, 3.709, 11.082], [2.482, 8.98, 9.231], [7.954, 4.515, 5.783], [6.164, 6.62, 10.701], [3.749, 8.804, 8.22], [10.024, 2.492, 7.205], [2.183, 3.877, 5.653], [6.541, 3.132, 9.584], [4.959, 3.397, 7.599], [0.28, 9.942, 12.421], [9.41, 2.97, 11.008], [3.728, 3.622, 5.223], [8.817, 10.15, 5.92], [9.662, 0.844, 5.188], [1.021, 2.878, 5.057], [1.15, 9.013, 8.218], [6.194, 2.635, 12.119], [6.244, 6.498, 9.077], [2.187, 6.271, 7.711], [0.388, 3.44, 11.263], [3.658, 0.832, 10.884], [5.723, 0.973, 7.998], [9.547, 8.303, 9.589], [2.668, 10.455, 9.96], [6.803, 7.678, 8.07], [1.872, 5.429, 5.244], [10.202, 9.527, 8.702], [5.679, 7.827, 6.901], [2.934, 1.53, 12.156], [5.149, 3.364, 5.971], [10.038, 2.383, 5.577], [9.385, 9.998, 7.421], [8.171, 4.303, 7.399], [5.798, 0.552, 6.416], [4.258, 1.99, 9.906], [9.48, 3.697, 8.147], [8.848, 3.365, 5.037], [9.17, 1.566, 11.799], [4.233, 8.568, 6.706], [8.126, 8.523, 10.322], [9.16, 2.845, 9.447], [7.244, 10.468, 6.036], [8.555, 5.945, 5.267], [9.135, 7.288, 5.986], [0.613, 5.916, 11.899], [5.354, 2.357, 8.78], [8.223, 7.359, 7.345], [0.26, 7.228, 6.164], [1.817, 6.752, 6.199], [8.934, 8.699, 5.185], [9.76, 0.084, 11.374], [1.413, 0.824, 24.056], [5.514, 4.408, 20.331], [4.007, 2.574, 22.971], [10.807, 7.668, 20.311], [9.256, 6.074, 22.948], [4.169, 2.639, 20.855], [2.891, 4.323, 22.676], [6.686, 4.663, 18.634], [8.136, 4.325, 22.663], [2.951, 2.707, 19.136], [5.378, 2.578, 24.444], [7.82, 9.568, 24.481], [6.672, 0.823, 24.067], [9.871, 9.542, 20.673], [4.008, 6.076, 22.968], [8.113, 2.325, 19.112], [9.254, 9.574, 22.947], [2.565, 2.572, 24.492], [8.006, 9.405, 16.88], [9.192, 4.218, 18.72], [1.396, 5.893, 20.458], [6.673, 4.324, 24.064], [10.622, 2.574, 24.423], [1.417, 4.322, 24.058], [5.276, 7.276, 15.47], [1.455, 2.687, 20.545], [1.517, 4.225, 18.47], [5.418, 0.83, 22.486], [5.418, 7.824, 22.484], [7.821, 6.074, 24.479], [2.563, 6.074, 24.485], [4.545, 7.243, 18.612], [8.137, 7.824, 22.66], [10.665, 0.828, 22.466], [7.191, 0.374, 19.518], [9.475, 2.524, 20.784], [10.665, 7.828, 22.468], [6.679, 6.059, 20.682], [3.358, 3.124, 14.444], [6.674, 7.822, 24.063], [8.024, 6.174, 19.137], [7.821, 2.575, 24.481], [1.417, 7.825, 24.056], [7.424, 2.254, 17.28], [4.006, 9.577, 22.967], [5.377, 9.577, 24.439], [7.176, 8.123, 19.419], [2.562, 9.575, 24.488], [2.04, 0.354, 17.136], [9.416, 6.045, 20.727], [5.483, 0.92, 20.384], [4.119, 6.111, 20.844], [10.624, 6.075, 24.422], [5.377, 6.076, 24.444], [1.868, 8.049, 19.229], [5.402, 7.732, 20.351], [4.595, 1.373, 18.722], [2.743, 6.207, 18.939], [2.464, 6.453, 16.907], [10.719, 4.279, 20.167], [9.254, 2.575, 22.948], [10.823, 0.947, 20.35], [2.889, 0.826, 22.673], [10.665, 4.322, 22.47], [9.598, 0.859, 18.761], [2.892, 7.828, 22.675], [5.415, 4.329, 22.485], [4.077, 4.449, 18.821], [10.621, 9.58, 24.421], [8.136, 0.824, 22.67], [4.616, 9.582, 20.792], [8.493, 9.506, 18.701], [10.442, 0.364, 14.641], [8.023, 4.213, 16.46], [1.533, 3.518, 16.012], [7.324, 8.249, 15.226], [6.903, 0.634, 13.05], [5.337, 5.842, 17.099], [0.286, 7.158, 16.168], [6.679, 2.698, 20.464], [1.031, 9.388, 16.08], [5.603, 3.935, 16.129], [9.45, 5.418, 13.642], [5.553, 3.702, 14.024], [1.466, 7.962, 12.393], [8.457, -0.076, 14.257], [7.595, 6.353, 17.009], [9.162, 7.286, 14.55], [0.625, 1.571, 16.32], [2.575, 4.133, 12.303], [0.983, 2.407, 13.809], [7.67, 4.455, 14.284], [2.976, 2.271, 17.098], [4.836, 10.34, 11.501], [3.722, -0.267, 16.288], [5.223, 1.717, 16.618], [1.903, 0.672, 19.108], [1.541, 7.236, 14.411], [5.881, 1.649, 14.564], [3.318, 8.194, 15.431], [10.254, 4.885, 15.616], [9.658, 7.638, 18.585]]}, "run_times": ["melt and quench of 2 cells with the learned potential PET-MAD, 64 runs (174 atoms): 2,222 to 5,512 s each on 4 vCPUs (AMD EPYC, Intel Xeon).", "r²SCAN relaxation, 128 runs (174 atoms): 111 to 937 s each on 16 vCPUs (AMD EPYC, Intel Xeon).", "HSE06 single point, 4 runs (174 atoms): 446 to 554 s each on 16 vCPUs (AMD EPYC)."]}